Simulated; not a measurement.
{"formula": "Ba3Ti2TaO9", "space_group": "P-3m1", "property": "magnetic moments under pressure", "method": {"name": "r²SCAN+U (U = 1.4 eV on Ti), from cells of slightly less and more volume with the shape and atoms relaxed, at 0 K", "program": "dft", "known_error": "In our tests of r²SCAN on three strongly magnetic metals, the net moment's fall with pressure was within 12% of the measured one in two of them, but three times too small in YFe₂, and in 29 crystals whose d ln m/d ln V was 1 or more, another meta-GGA found no magnetic order in half, and typically differed by a factor of two in the rest."}, "notes": ["The values leave out spin–orbit coupling.", "The remaining notes are on the crystal's structure and ground state.", "r²SCAN+U can choose the wrong magnetic order, or give one to a crystal that really has none.", "A U can give moments to a compound with one d electron that really has none, as it does the metal SrVO₃, and VO₂, whose ions really pair."], "caution": "Some of these results are doubtful; see the notes after them.", "structure": {"cell": {"a": 5.721, "c": 6.99}, "sites": [["Ba", "1a", 0, 0, 0], ["Ba", "2d", "1/3", "2/3", 0.3312], ["Ti", "2d", "1/3", "2/3", 0.8432], ["Ta", "1b", 0, 0, 0.5], ["O", "3e", 0.5, 0, 0], ["O", "6i", 0.1653, 0.8347, 0.6656]], "relaxed_in": "r²SCAN+U (U = 1.4 eV on Ti)", "starting_structure": "a guess, made by putting other elements into another crystal's structure, and relaxing or resizing it with learned potentials"}, "values": {"log_moment_slope_with_log_volume": null, "hydrostatic_bulk_modulus_GPa": 165}, "ground_state": {"method": "r²SCAN+U", "program": "dft", "energy_above_hull_meV_per_atom": 3, "magnetic_order": "ferromagnetic", "kind_of_order_is_decided_in_this_method": false}, "notes_on_the_results": {"notes": ["With 2% less and more volume (steps of 0.02 in ln V), and the shape and atoms relaxed, in the same magnetic order, the pressure changes by +3.53 and −3.07 GPa, which is a bulk modulus of 165 GPa. Each 1% of volume changes a by 0.36% and c by 0.28%.", "The integral of the spin density's size, which is 0.09 μB per atom, changes by −0.54% when squeezed and by −1.00% when stretched. Those make no single slope, as where the spin state changes. The squeezed side alone gives a d ln m/d ln V of 0.27 and the stretched side −0.50, and neither counts as a result.", "The remaining notes are on the crystal's structure and ground state.", "The magnetic order is undecided, since the lowest states are too close to rank with confidence.", "The Ti ions lie on a symmetry axis and, by a rough count from the net moment, may have their d level partly filled, and no run started from a Jahn–Teller distortion that alternates from ion to ion. So r²SCAN+U could have missed a gap that needs such a distortion, or an order of the orbitals or charges.", "The ground state's Fermi level lies about 0.8 eV above a gap of about 2.2 eV, with 1 electron between them for every 15 atoms.", "The crystal comes out as a metal with its U, which suits insulators: a U favours moments, and an order of charges or orbitals that would open a gap can be missed."]}, "run_times": {"this_property": ["r²SCAN+U relaxation in a fixed cell, 7 runs (15 atoms, 525 k-points, spin-polarised): from 23 s (2 steps) to 49 s (5 steps) on 16 vCPUs (AMD EPYC), summing to 4.6 min."]}}